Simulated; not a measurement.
{"formula": "La7GdO12", "space_group": "I2_12_12_1", "property": "surface energy and band edges", "of": {"face": "(0 1 1)", "terminations": ["LaO2, with O at 0.15 Å, 2 La at 0.26 Å, O at 0.37 Å, LaO2 at 0.51 Å and Gd at 1.98 Å beneath it as cut", "La4O6, with LaO2 at 1.77 Å beneath it as cut"]}, "method": {"name": "r²SCAN on a slab, with HSE06 for the band edges that are marked so", "program": "dft", "known_error": "Magnets with a gap are untested, and on ten faces of other crystals ionisation energies were on average 0.8 eV too low in r²SCAN and 0.4 eV off in HSE06, and up to 1.7 and 1.1 too low."}, "notes": ["The slab was started in the crystal's magnetic order, and no other was tried at the face.", "The band edges are the crystal's own, and leave out the face's states in the gap, which either side may hold.", "The moments are sizes, for each element's outermost atoms, however deep those lie. Each is within a sphere whose radius is about 0.4 of its atom's shortest bond, so a change in that bond at the face changes the value by that alone.", "The cut breaks 13.3 La–O (2.40 to 2.52 Å) bonds per nm², for the two new faces together.", "The slab's two sides differ, so its energy and stress are their means, and any pair of numbers is in the order of the terminations.", "The slab's atoms weren't shaken in DFT, so any distortion that orders the orbitals at the face may have been missed. In our tests with a U on six faces whose ions have a choice of orbitals, shaking lowered two surface energies, by 12 and 23%.", "The slab is bare and stoichiometric. A learned potential (PET-OMat, with Tb for Gd) chose its cut and starting positions, from which r²SCAN relaxed it, with its middle held. A reconstruction may have been missed.", "The remaining notes are on the crystal's structure and ground state.", "The gap in r²SCAN is typically 20 to 30% too narrow, by our tests.", "r²SCAN can choose the wrong magnetic order, or give one to a crystal that really has none."], "caution": "Some of these results are doubtful; see the notes after them.", "values": {"mean_surface_energy_J_per_m2": 0.93, "ionisation_energy_eV": [4.38, 4.41], "electron_affinity_eV": [0.45, 0.48], "ionisation_energy_hse06_eV": [5.03, 5.07], "electron_affinity_hse06_eV": [0.03, 0.07], "filled_surface_states_above_valence_top_eV": 0.27, "empty_surface_states_below_conduction_bottom_eV": 0.48, "mean_tensile_surface_stress_averaged_over_directions_N_per_m": 0.3, "outer_atoms_move_out_from_slab_middle_A": [{"O": -0.11, "La": -0.14}, {"La": -0.13, "O": {"least": -0.29, "greatest": -0.05}}], "moment_within_spheres_of_topmost_atoms_μB": [{"Gd": 6.86}, {"Gd": 6.85}], "their_moment_within_spheres_in_the_crystal_μB": [{"Gd": 6.86}, {"Gd": 6.86}]}, "structure": {"cell": {"a": 11.294, "b": 11.302, "c": 11.319}, "sites": [["La", "4a", 0.2208, 0, 0.25], ["La", "4a", 0.724, 0, 0.25], ["La", "4b", 0.25, 0.7783, 0], ["La", "4c", 0, 0.25, 0.2186], ["La", "4c", 0, 0.25, 0.7234], ["La", "8d", 0.0011, 0.0038, 0.9975], ["Gd", "4b", 0.25, 0.2811, 0], ["O", "8d", 0.1006, 0.1375, 0.3713], ["O", "8d", 0.108, 0.3556, 0.8741], ["O", "8d", 0.1284, 0.1019, 0.6405], ["O", "8d", 0.129, 0.3973, 0.1356], ["O", "8d", 0.1391, 0.3725, 0.6027], ["O", "8d", 0.1442, 0.1335, 0.0978]], "relaxed_in": "r²SCAN", "starting_structure": "a guess, made by putting other elements into another crystal's structure, and relaxing or resizing it with learned potentials", "slab": {"atoms": 120, "thickness_A": 24.0, "surface_cell": {"a": 9.79, "b": 9.79, "gamma": 109.6}}}, "ground_state": {"method": "r²SCAN", "program": "dft", "energy_above_hull_meV_per_atom": 8, "magnetic_order": "ferromagnetic", "kind_of_order_is_decided_in_this_method": false}, "notes_on_the_results": {"notes": ["The lowest of the face's empty states lies only 0.93 eV under the lower of the two vacuum levels. If it's on that side, it may reach well outside the face.", "Another cut of this face gives 0.96 J/m², as the mean of its two sides.", "The remaining notes are on the crystal's structure and ground state.", "The magnetic order is undecided, since the lowest states are too close to rank with confidence."]}, "run_times": {"this_property": ["The learned potential PET-OMat, first guess at the structure, which DFT may not use (40 atoms): 11 s on 4 vCPUs (AMD EPYC).", "The learned potential PET-OMat, screening and relaxations of candidate slabs, 4 runs: from 1.7 min (at most 96 atoms, 1 face) to 5.7 min (at most 200 atoms, 7 faces) on 16 vCPUs, summing to 12 min.", "r²SCAN single point, 23 runs (spin-polarised): from 37 s (40 atoms, 32 k-points) to 12 min (240 atoms, 4 k-points, cell with vacuum) on 16 vCPUs (AMD EPYC), summing to 92 min.", "r²SCAN relaxation in a fixed cell, 2 runs (4 k-points, spin-polarised, cell with vacuum): 6.9 min (160 atoms, 5 steps) and 11 min (240 atoms, 6 steps) on 32 vCPUs (AMD EPYC).", "r²SCAN relaxation in a fixed cell, 8 runs (4 k-points, spin-polarised, cell with vacuum): from 1.8 min (80 atoms, 4 steps) to 5.8 min (120 atoms, 8 steps) on 16 vCPUs (AMD EPYC), summing to 27 min.", "r²SCAN single point with band energies (240 atoms, 4 k-points, bands at 14 k-points, spin-polarised, cell with vacuum): 26 min on 32 vCPUs (AMD EPYC).", "r²SCAN single point with band energies (40 atoms, 2×2×2 k-mesh, bands at 1 k-point, spin-polarised): 51 s on 4 vCPUs (Intel Xeon).", "r²SCAN single point with band energies, 5 runs (spin-polarised): from 23 s (40 atoms, 16 k-points, bands at 1 k-point) to 11 min (120 atoms, 9 k-points, bands at 14 k-points, cell with vacuum) on 16 vCPUs (AMD EPYC), summing to 40 min.", "HSE06 single point with band energies (40 atoms, 2×2×2 k-mesh, bands at 1 k-point, spin-polarised): 46 s on 32 vCPUs (AMD EPYC).", "HSE06 single point, 5 runs (spin-polarised, cell with vacuum): from 6.3 min (80 atoms, 4 k-points) to 9.0 min (160 atoms, 1 k-point) on 16 vCPUs (AMD EPYC), summing to 37 min.", "Together these used 79 vCPU-hours.", "These runs were for 5 cuts of its faces together."]}}